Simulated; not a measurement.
{"formula": "PdPt2Bi", "space_group": "Imma", "property": "orbital make-up of the electronic states", "method": {"name": "r²SCAN, with Löwdin's projections of the states", "program": "our DFT code", "known_error": "In our tests on 61 crystals, our DFT code and VASP agreed within 0.05 eV on a centre and 1 point on a share nine times in ten, but another choice of orbitals often changes a share by 10 to 60% of itself, and typically moves a centre by 0.1 eV, or by 0.3 for an early metal's d and 0.7 for a metal's p."}, "notes": ["Our DFT code projects the states on free atoms' orbitals, made orthogonal by Löwdin's method, and our own script averages over energy, so counts and shares are approximate.", "A shell's centre is the mean energy of the middle 80% of its filled states, over all its element's atoms, and its marks are the means around their 10% and 90% points. Its count includes its share of the bonds, so a formally empty shell has one too.", "Energies are from the Fermi level, and states are counted down to −12 eV, or −17 for Bi 6s and Bi 6p. A shell may have gaps between its marks, so its centre is a mean and needn't be a level. Weight in a distant band can pull a mark far out, and the centre too.", "Densities of states are of both spins, and are converged to about 5%, except beside narrow peaks and in dips. Those at the Fermi level are averaged over about 0.1 eV, so beside a steep edge they take in its tail.", "The rest of the states lies in shells that aren't named, such as most elements' outer s, or in no orbital, as between the atoms. Most metals' empty p shells aren't projected on, so their neighbours' counts and shares take in part of that weight.", "These states are calculated without spin–orbit coupling, which would split Bi 6p and Pt 5d."], "structure": {"cell": {"a": 5.573, "b": 6.944, "c": 7.402}, "sites": [["Pd", "4e", 0, 0.25, 0.0137], ["Pt", "8g", 0.25, 0.5406, 0.25], ["Bi", "4e", 0, 0.25, 0.4392]], "relaxed_in": "r²SCAN", "starting_structure": "a calculated one from the Alexandria database"}, "values": {"filled_shells": {"Pd 4d": {"electrons_per_atom": 9.3, "centre_eV": -2.81, "lower_mark_eV": -4.8, "upper_mark_eV": -1.1}, "Pt 5d": {"electrons_per_atom": 9.1, "centre_eV": -3.01, "lower_mark_eV": -5.1, "upper_mark_eV": -1.1}, "Bi 6s": {"electrons_per_atom": 1.8, "centre_eV": -11.24, "lower_mark_eV": -13.0, "upper_mark_eV": -2.4}, "Bi 6p": {"electrons_per_atom": 2.9, "centre_eV": -4.92, "lower_mark_eV": -7.0, "upper_mark_eV": -1.7}}, "states_at_the_fermi_level_per_eV_per_atom": 0.61, "mean_states_per_eV_per_atom_in_ranges_from_the_fermi_level": {"−1.5 to 0 eV": 0.87, "−0.3 to 0 eV": 0.55, "0 to 0.3 eV": 0.6, "0 to 1.5 eV": 0.46}, "shares_at_the_fermi_level_percent": {"Pt 5d": 41, "Pd 4d": 25, "Bi 6p": 16, "Bi 6s": 4, "the rest": 14}, "states_at_the_fermi_level_per_eV_per_atom_of_its_element": {"Pd 4d": 0.61, "Pt 5d": 0.5, "Bi 6s": 0.089, "Bi 6p": 0.38}}, "ground_state": {"method": "r²SCAN", "program": "our DFT code", "energy_above_hull_meV_per_atom": 99, "magnetic_order": "none"}, "notes_on_the_results": {"notes": ["Within 1.5 eV of the Fermi level the density of states, per eV and atom and averaged over about 0.1 eV, is highest (1.75) at the lower end of that range. Within 1.5 eV of the Fermi level it is lowest (0.36) at the upper end of that range."]}, "run_times": {"this_property": ["Our DFT code, r²SCAN single point with density of states (8 atoms, 8×8×8 k-mesh, 15×15×15 k-mesh for the density of states): 55 s on 16 vCPUs (Intel Xeon)."]}}